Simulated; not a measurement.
{"defect": "interstitial O", "place": "2.4 Å into the amorphous HfO₂ from interface 1, amorphous InGaZn₄O₇ under amorphous HfO₂", "stack": "amorphous HfO₂ on amorphous InGaZn₄O₇", "series": ["interstitial O in a stack of amorphous HfO₂ on amorphous InGaZn₄O₇, by its depth at interface 2, amorphous InGaZn₄O₇ over amorphous HfO₂"], "model": "The clean cell has 263 atoms and is 11.0 × 11.0 Å in the plane. It repeats 14 Å of amorphous InGaZn₄O₇ and 12 Å of amorphous HfO₂, with no vacuum. The periodic stack has 14 Å of amorphous InGaZn₄O₇ and 12 Å of amorphous HfO₂, with two abrupt interfaces and no hydrogen. Both glasses were melted and quenched together, with walls to keep their cations from mixing, on the learned potential NEP89, and then annealed on the learned potential PET-MAD, while a restraint kept the layers from polarising along the normal. This one was chosen from 10 that r²SCAN relaxed, by their energies, gaps, built-in fields and odd coordinations. r²SCAN aged it by keeping whichever of 560 local disturbances lowered it, and relaxed its atoms and its period at a fixed area. It is one model of many possible local structures.", "method": "Plane-wave PAW DFT in our DFT code, with waves that fade out about a cutoff of 510 eV and end at 561, the one k-point (¼, ¼, ¼) and 0.01 eV of Gaussian smearing. The meta-GGA r²SCAN and the screened hybrid HSE06 each relaxed all the atoms, at a fixed lattice. The learned potential PET-MAD, which knows no charge, relaxed 78 starts near this site and proposed 32 forms. Rough neutral single points, and then the relaxed states' orbitals, suggested which charges could be stable with the Fermi level between about -0.1 and 4.1 eV on HSE06's scale below. No charge past ±4 was tried, nor past ±2 in a cell that differs from the clean one only by an O atom or an added H. r²SCAN relaxed the likeliest forms, and some that were built by rule, with the charge +2, +1, 0, −1 or −2. In each charge that it held, it also relaxed any new form among the lowest two that another learned potential found from those forms and 32 or more distortions. That search had two rounds, whose starts and forms are counted together, repeats included. The second had more and other distortions, and handed up to twice as many forms to r²SCAN. HSE06 relaxed the lowest of them and further starts, with the charge +2, +1, 0, −1 or −2. Each charge's lowest state was then solved again, in every functional, with a free spin and a search for lower electronic states. A charge counts only if it stays at the defect. Its periodic images are removed by this study's own solution of Komsa and Pasquarello's model, with a Gaussian charge and a fitted dipole between layers of calculated permittivity, lined up at the far atoms. As a check, HSE06 relaxed each state again in a cell of twice the area, without that search. A layer's band edges are calculated apart, in the same functional on a k-mesh, and lined up by the potential at its inner atoms. They are the bulk material's, and lack a thin layer's confinement, though a monolayer's are those of the lone sheet. A crystal's have r²SCAN's shift from spin–orbit coupling, which nothing else has, and a glass's lie in the tails of its bands. No energy has vibrations or temperature.", "known_errors": "Against 10 measured levels of dangling bonds at Si and SiC under SiO₂, HSE06 was 0.58 eV off on average (28% of the gap). That failed our check, as it did no better between like cases than predicting no change. On Si its +1/0 levels were on average 0.31 eV too low (28%), and its 0/−1 levels 0.13 eV too high (12%). On SiC those of a C adatom over a second-layer C, which may not be the measured centre, were 2.01 eV too high (62%). Against 46 measured levels of main-group defects in bulk crystals, placed in the middle of such stacks' channels, HSE06 gave a value for 43, and was 0.13 eV off on average (7% of the gap). That missed our marks, but beat predicting no change between like cases. Against 24 measured levels of transition metals placed likewise, HSE06 was 0.18 eV off on average (13% of the gap). That passed our check. Against 9 measured levels in insulators, which are less surely assigned, HSE06 gave a value for 7, and was 0.54 eV off on average (8% of the insulator's calculated gap), mostly too low. That missed our marks, but beat predicting no change between like cases. Against 36 measured valence offsets at insulators, HSE06 was 0.73 eV off on average (36% of their size), mostly too low. That missed our marks, but beat predicting no change between like cases. HSE06's isotropic hyperfine couplings were a median of 22% from 9 measured ones. That missed our marks, but beat predicting no change between like cases. A 4×4 k-mesh moved r²SCAN's formation energies of seven defects by up to 0.03 eV (about 1%) in a stack on Si that is 12 Å wide, and a Si vacancy's by 0.18 eV (about 5%) in one of 11 Å. The search for forms had one round unless the method says two, and it can miss a lower one, above all in a glass. After one round, a harder search put some charge over 0.1 eV lower in r²SCAN in 18 of 70 random defects, by 0.55 eV on average (19% of those formation energies) and up to 1.3. After two, a third round did so in 8 of 50 others, by 0.47 eV on average (23% of those formation energies) and up to 1.0. A state with fewer than two unpaired electrons had our DFT code's light search for lower electronic states, and its standard one lowered none of 180 such states. In 139 defects, VASP's r²SCAN levels on the same structures differed by 0.02 eV on average (0.8% of the first layer's HSE06 gap).", "notes": ["In HSE06 these atoms have left their sites in the clean stack, by up to 1.6 Å: in charge −1 and −2, O77. The energies and levels of such a charge include that rearrangement.", "In charge +1 the atoms ended in different forms in HSE06 and r²SCAN, so part of their difference is one of structure.", "In HSE06's charge +2 two separate pairs of anions have bonded to each other (O77–O210 and O184–O264). A neutral interstitial makes one such peroxide, and the second takes the two holes. A level that makes it may be the stack's own, and the search reaches it beside only some defects.", "In HSE06's charge +2, 0, −1 and −2 the added atom has displaced one of the stack's own, which leaves O77 as the interstitial. ", "A cell of twice the area moves HSE06's energy of charge −1 by +0.30 eV, so the values aren't converged to better than that.", "In HSE06's charge −2 the atoms that have moved or rebonded reach nearly or right across the cell, so that form may need its own periodic images. ", "The defect may have further levels in its own layer's wider gap, since a charge whose orbital lies in the bands of amorphous InGaZn₄O₇ can't be kept on it here.", "A level within about 1 eV of an edge of amorphous HfO₂ may be that of a carrier which the glass traps by itself, beside the defect.", "In charge +1 it lies 6.0 Å into the amorphous HfO₂ from interface 1, amorphous InGaZn₄O₇ under amorphous HfO₂.", "In HSE06 the valence band of amorphous HfO₂ reaches into the gap of amorphous InGaZn₄O₇, to 0.18 eV, so a level or a Fermi level under that lies in that band.", "At a level outside the gap of amorphous InGaZn₄O₇, one of the two charges would in time give its carrier to those bands. It stays at the defect here, since this thin cell's gap is wider or its own atoms hold it."], "conventions": "Edges, levels and orbitals count from each functional's own valence edge of amorphous InGaZn₄O₇, where that layer comes nearest to the defect. A formation energy has the Fermi level there, and exchanges atoms with O₂ molecules. Atoms keep their numbers in the clean stack. The near atoms' places count from the defect's centre, with z across the layers. Each is at its periodic image nearest that, so a bond may cross the cell's edge. An IAO charge is an atom's charge in our DFT code's intrinsic atomic orbitals. A distortion includes any shift of whole layers against each other, which so small a cell can exaggerate.", "band_edges_eV": {"HSE06": {"amorphous InGaZn₄O₇": {"valence": 0.0, "conduction": 2.47}, "amorphous HfO₂": {"valence": 0.18, "conduction": 5.74}}, "HISS": {"amorphous InGaZn₄O₇": {"valence": 0.0, "conduction": 3.4}, "amorphous HfO₂": {"valence": 0.21, "conduction": 6.57}}, "TASK": {"amorphous InGaZn₄O₇": {"valence": 0.0, "conduction": 2.25}, "amorphous HfO₂": {"valence": 0.01, "conduction": 5.33}}, "r²SCAN": {"amorphous InGaZn₄O₇": {"valence": 0.0, "conduction": 1.32}, "amorphous HfO₂": {"valence": 0.06, "conduction": 4.5}}}, "lowest held charges as the Fermi level rises through the gap of amorphous InGaZn₄O₇": {"HSE06": ["+2", "0", "−2"], "HISS": ["+2", "0", "−2"], "TASK": ["+2", "0", "−2"], "r²SCAN": ["+2", "0", "−2"]}, "charge_transition_levels": [{"charges": "+2/+1", "eV": {"HSE06": 1.87, "HISS": 2.52, "TASK": 0.75, "r²SCAN": 0.83}, "against amorphous InGaZn₄O₇": {"in the gap": ["HSE06", "HISS", "TASK", "r²SCAN"]}, "in_HSE06": {"both_charges_can_be_the_lowest": false, "mass_weighted_distortion_angstrom_root_u": 33.6, "note": "The two charges differ in their bonds, so the distortion and any relaxation energy include that rebonding, which may have a barrier.", "from the edges of amorphous InGaZn₄O₇, eV": {"over_valence": 1.87, "under_conduction": 0.6}, "from the edges of amorphous HfO₂, eV": {"over_valence": 1.69, "under_conduction": 3.86}, "eV in a cell of twice the area": 1.87}}, {"charges": "+2/0", "eV": {"HSE06": 1.18, "HISS": 1.69, "TASK": 0.0, "r²SCAN": 0.23}, "against amorphous InGaZn₄O₇": {"in the gap": ["HSE06", "HISS", "TASK", "r²SCAN"]}, "in_HSE06": {"both_charges_can_be_the_lowest": true, "mass_weighted_distortion_angstrom_root_u": 19.4, "note": "The two charges differ in their bonds, so the distortion and any relaxation energy include that rebonding, which may have a barrier.", "from the edges of amorphous InGaZn₄O₇, eV": {"over_valence": 1.18, "under_conduction": 1.3}, "from the edges of amorphous HfO₂, eV": {"over_valence": 0.99, "under_conduction": 4.56}, "eV in a cell of twice the area": 1.14}}, {"charges": "+1/0", "eV": {"HSE06": 0.48, "HISS": 0.86, "TASK": -0.75, "r²SCAN": -0.37}, "against amorphous InGaZn₄O₇": {"in the gap": ["HSE06", "HISS"], "under the valence edge": ["TASK", "r²SCAN"]}, "in_HSE06": {"both_charges_can_be_the_lowest": false, "mass_weighted_distortion_angstrom_root_u": 27.7, "note": "The two charges differ in their bonds, so the distortion and any relaxation energy include that rebonding, which may have a barrier.", "from the edges of amorphous InGaZn₄O₇, eV": {"over_valence": 0.48, "under_conduction": 1.99}, "from the edges of amorphous HfO₂, eV": {"over_valence": 0.3, "under_conduction": 5.26}, "at the fixed atoms of charge +1": {"vertical_level_eV": 3.24, "relaxation_energy_eV": 2.76}, "eV in a cell of twice the area": 0.41}}, {"charges": "0/−1", "eV": {"HSE06": 2.95, "HISS": 3.68, "TASK": 1.95, "r²SCAN": 1.85}, "against amorphous InGaZn₄O₇": {"over the conduction edge": ["HSE06", "HISS", "r²SCAN"], "in the gap": ["TASK"]}, "in_HSE06": {"both_charges_can_be_the_lowest": false, "mass_weighted_distortion_angstrom_root_u": 24.4, "note": "The two charges differ in their bonds, so the distortion and any relaxation energy include that rebonding, which may have a barrier.", "from the edges of amorphous InGaZn₄O₇, eV": {"over_valence": 2.95, "under_conduction": -0.48}, "from the edges of amorphous HfO₂, eV": {"over_valence": 2.77, "under_conduction": 2.78}, "eV in a cell of twice the area": 3.28}}, {"charges": "0/−2", "eV": {"HSE06": 2.13, "HISS": 2.73, "TASK": 1.14, "r²SCAN": 1.2}, "against amorphous InGaZn₄O₇": {"in the gap": ["HSE06", "HISS", "TASK", "r²SCAN"]}, "in_HSE06": {"both_charges_can_be_the_lowest": true, "mass_weighted_distortion_angstrom_root_u": 24.2, "note": "The two charges differ in their bonds, so the distortion and any relaxation energy include that rebonding, which may have a barrier.", "from the edges of amorphous InGaZn₄O₇, eV": {"over_valence": 2.13, "under_conduction": 0.34}, "from the edges of amorphous HfO₂, eV": {"over_valence": 1.95, "under_conduction": 3.6}}}, {"charges": "−1/−2", "eV": {"HSE06": 1.32, "HISS": 1.77, "TASK": 0.34, "r²SCAN": 0.55}, "against amorphous InGaZn₄O₇": {"in the gap": ["HSE06", "HISS", "TASK", "r²SCAN"]}, "in_HSE06": {"both_charges_can_be_the_lowest": false, "mass_weighted_distortion_angstrom_root_u": 6.4, "note": "The two charges differ in their bonds, so the distortion and any relaxation energy include that rebonding, which may have a barrier.", "from the edges of amorphous InGaZn₄O₇, eV": {"over_valence": 1.32, "under_conduction": 1.16}, "from the edges of amorphous HfO₂, eV": {"over_valence": 1.13, "under_conduction": 4.42}, "at the fixed atoms of charge −1": {"vertical_level_eV": 3.11, "relaxation_energy_eV": 1.79}}}], "U = E(q+1) + E(q−1) − 2E(q), in eV, by q": {"+1": {"HSE06": -1.39, "HISS": -1.66, "TASK": -1.5, "r²SCAN": -1.2}, "0": {"HSE06": 2.47, "HISS": 2.82, "TASK": 2.7, "r²SCAN": 2.22}, "−1": {"HSE06": -1.64, "HISS": -1.91, "TASK": -1.61, "r²SCAN": -1.29}}, "charge_states": [{"charge": "+2", "formation_energy_eV": {"HSE06": -1.75, "HISS": -2.87, "r²SCAN": -0.05}, "in_HSE06": {"net_spin_moment_mu_B": 0, "atoms": [{"atom": "O264", "bonds_angstrom": {"O184": 1.443, "Hf164": 2.08, "Hf168": 2.311, "Hf158": 2.641}, "bond_angles_degrees": [73.1, 90.0, 117.3, 118.0, 123.4, 139.3], "iao_charge": -0.39}, {"atom": "Zn37", "bonds_angstrom": {"O117": 1.979, "O137": 2.003, "O220": 2.054, "O127": 2.07}, "bond_angles_degrees": [98.9, 102.6, 103.0, 109.4, 113.3, 126.9], "iao_charge": 1.49, "iao_charge_in_the_clean_stack": 1.5}, {"atom": "O210", "bonds_angstrom": {"O77": 1.44, "Hf175": 2.12, "Hf182": 2.2}, "bond_angles_degrees": [72.9, 108.8, 148.0], "iao_charge": -0.43, "iao_charge_in_the_clean_stack": -0.84}, {"atom": "O77", "bonds_angstrom": {"O210": 1.44, "Hf175": 2.186, "Hf158": 2.202, "Hf168": 2.236}, "bond_angles_degrees": [68.0, 104.5, 104.6, 117.5, 127.5, 129.9], "iao_charge": -0.39, "iao_charge_in_the_clean_stack": -0.78}, {"atom": "Hf164", "bonds_angstrom": {"O219": 2.023, "O218": 2.026, "O264": 2.08, "O135": 2.094, "O72": 2.113, "O184": 2.161, "O136": 2.516, "O233": 2.802}, "iao_charge": 1.52, "iao_charge_in_the_clean_stack": 1.55}, {"atom": "Hf168", "bonds_angstrom": {"O238": 1.967, "O250": 2.049, "O254": 2.094, "O131": 2.159, "O77": 2.236, "O139": 2.261, "O264": 2.311}, "iao_charge": 1.54, "iao_charge_in_the_clean_stack": 1.53}, {"atom": "O218", "bonds_angstrom": {"Hf164": 2.026, "Hf154": 2.092, "Hf157": 2.212}, "bond_angles_degrees": [106.6, 109.7, 139.6], "iao_charge": -0.78, "iao_charge_in_the_clean_stack": -0.79}, {"atom": "Hf181", "bonds_angstrom": {"O258": 1.966, "O233": 1.973, "O72": 2.029, "O82": 2.052, "O212": 2.175, "O237": 2.431}, "iao_charge": 1.5, "iao_charge_in_the_clean_stack": 1.53}], "new_bonds_angstrom": {"O77–Hf175": 2.19, "O77–O210": 1.44, "O133–Hf144": 2.74, "O136–Hf164": 2.52, "Hf158–O264": 2.64, "Hf164–O264": 2.08, "Hf168–O264": 2.31, "Hf181–O237": 2.43, "O184–O264": 1.44}, "broken_bonds_angstrom": {"Zn37–O210": 2.51, "O77–Hf164": 4.3, "Hf168–O218": 3.27, "Hf181–O251": 3.09}, "largest_move_of_a_host_atom_angstrom": {"within 5 Å": 2.04, "beyond": 0.43}, "included_correction_for_periodic_images_eV": 0.11, "near_atoms_angstrom": {"O264": [-0.41, -0.03, 0.63], "O77": [0.82, 0.68, -1.69], "Hf168": [-1.36, 0.93, -1.25], "O184": [-0.98, 0.07, 1.95], "Hf158": [1.83, 1.28, 0.17], "O139": [0.08, 2.31, -0.17], "O136": [-0.12, -2.03, -1.18], "Hf164": [-1.04, -1.94, 1.16], "O213": [2.63, -0.5, -0.18], "O194": [1.46, 0.94, 2.17], "O210": [1.48, -0.28, -2.53], "O254": [-2.58, -0.72, -1.63], "Hf182": [2.07, -2.01, -1.29], "O218": [-2.86, -1.12, 0.82], "O250": [-2.87, 1.64, -0.05], "O72": [0.46, -1.92, 2.66], "O233": [1.38, -3.13, 0.39], "O131": [-1.07, 0.24, -3.27], "Hf157": [-3.03, 0.8, 1.91], "O238": [-1.98, 2.55, -2.17], "O219": [-1.45, -3.82, 0.54], "Hf175": [1.97, 1.64, -3.28], "O258": [3.21, -1.65, 2.36], "Hf181": [1.99, -3.19, 2.27], "O135": [-1.98, -2.77, 2.84], "Hf154": [-4.35, -1.11, -0.65], "O127": [0.03, -2.17, -4.35], "O117": [2.92, -2.21, -3.31], "Zn37": [1.88, -1.35, -4.76], "O220": [1.8, 0.66, -5.2], "O237": [2.26, -2.58, 4.6], "O212": [0.8, -4.33, 3.68], "O82": [3.44, -4.62, 2.46], "O137": [2.48, -2.36, -6.39]}}, "change of HSE06's formation energy in a cell of twice the area, eV": 0.03, "higher_forms_without_the_electronic_search": {"HSE06": [{"eV_higher": 0.12, "net_spin_moment_mu_B": 0, "new_bonds_angstrom": {"O70–O184": 1.44, "O77–Hf175": 2.18, "O77–O210": 1.44, "O82–Hf152": 2.79, "O133–Hf144": 2.72, "O136–Hf164": 2.44, "Hf157–O264": 2.27, "Hf164–O264": 1.99, "Hf168–O264": 2.11, "Hf181–O237": 2.38}, "broken_bonds_angstrom": {"Zn37–O210": 2.5, "O70–Hf157": 2.85, "O77–Hf164": 4.25, "Hf164–O184": 3.09, "Hf164–O233": 2.94, "Hf168–O218": 3.49, "Hf181–O251": 3.1}}], "r²SCAN": [{"eV_higher": 0.12, "net_spin_moment_mu_B": 0, "new_bonds_angstrom": {"O70–O184": 1.48, "O77–Hf175": 2.18, "O77–O210": 1.48, "O133–Hf144": 2.69, "O136–Hf164": 2.44, "Hf157–O264": 2.29, "Hf164–O264": 1.99, "Hf168–O264": 2.11, "Hf181–O237": 2.42}, "broken_bonds_angstrom": {"Zn37–O210": 2.47, "O70–Hf157": 2.86, "O77–Hf164": 4.24, "Hf164–O184": 3.04, "Hf164–O233": 2.91, "Hf168–O218": 3.49, "Hf181–O251": 3.07}}, {"eV_higher": 0.33, "net_spin_moment_mu_B": 0, "new_bonds_angstrom": {"O77–O139": 1.48, "O77–Hf175": 2.42, "O133–Hf144": 2.69, "O136–Hf164": 2.34, "O136–Hf168": 2.43, "Hf158–O264": 2.51, "Hf164–O264": 2.15, "Hf168–O264": 2.3, "Hf179–O198": 2.57, "O184–O264": 1.48}, "broken_bonds_angstrom": {"O77–Hf164": 4.26, "O136–Hf161": 2.87, "O139–Hf168": 2.99}}, {"eV_higher": 0.44, "net_spin_moment_mu_B": 0, "new_bonds_angstrom": {"O77–Hf175": 2.13, "O77–O210": 1.48, "O82–Hf152": 2.8, "O94–Hf153": 2.75, "O133–Hf144": 2.41, "O136–Hf164": 2.26, "O136–Hf168": 2.3, "O139–O264": 1.49, "Hf153–O264": 2.66, "Hf158–O264": 2.14, "Hf168–O264": 2.17}, "broken_bonds_angstrom": {"O70–Hf153": 2.94, "O77–Hf164": 4.2, "O136–Hf161": 3.02, "Hf144–O200": 3.13}}, {"eV_higher": 0.66, "net_spin_moment_mu_B": 0, "new_bonds_angstrom": {"O115–Hf177": 2.44, "Hf151–O231": 2.34, "Hf153–O211": 2.59, "Hf153–O255": 2.18, "Hf158–O210": 2.24, "Hf158–O264": 2.27, "Hf171–O227": 2.69, "Hf172–O250": 2.15, "Hf178–O264": 2.28, "Hf179–O198": 2.69, "O194–O200": 1.57, "O194–O264": 1.38}, "broken_bonds_angstrom": {"Zn37–O210": 3.08, "O71–Hf172": 2.99, "Hf153–O200": 3.42, "Hf158–O194": 2.95, "Hf172–O251": 3.37, "Hf178–O194": 3.22}}]}}, {"charge": "+1", "formation_energy_eV": {"HSE06": 0.12, "HISS": -0.36, "r²SCAN": 0.78}, "in_HSE06": {"net_spin_moment_mu_B": 1, "atoms": [{"atom": "O264", "bonds_angstrom": {"O194": 1.302, "Hf178": 2.181, "Hf158": 2.189}, "bond_angles_degrees": [84.4, 123.6, 150.1], "iao_charge": -0.23}, {"atom": "O194", "bonds_angstrom": {"O264": 1.302, "Hf153": 2.373}, "bond_angles_degrees": [122.8], "iao_charge": -0.15, "iao_charge_in_the_clean_stack": -0.74}, {"atom": "O75", "bonds_angstrom": {"Hf171": 2.041, "Hf163": 2.069, "Hf159": 2.109}, "bond_angles_degrees": [108.6, 118.8, 120.7], "iao_charge": -0.77, "iao_charge_in_the_clean_stack": -0.8}, {"atom": "Hf165", "bonds_angstrom": {"O112": 2.033, "O227": 2.048, "O119": 2.053, "O96": 2.06, "O82": 2.142, "O114": 2.161}, "iao_charge": 1.53, "iao_charge_in_the_clean_stack": 1.54}, {"atom": "Hf153", "bonds_angstrom": {"O184": 2.014, "O70": 2.032, "O69": 2.062, "O224": 2.088, "O115": 2.143, "O255": 2.193, "O194": 2.373, "O211": 2.78}, "iao_charge": 1.43, "iao_charge_in_the_clean_stack": 1.52}, {"atom": "O200", "bonds_angstrom": {"Hf144": 2.039, "Hf159": 2.106, "Hf172": 2.17}, "bond_angles_degrees": [102.1, 109.0, 133.5], "iao_charge": -0.74, "iao_charge_in_the_clean_stack": -0.79}, {"atom": "Hf160", "bonds_angstrom": {"O206": 2.042, "O133": 2.053, "O120": 2.074, "O141": 2.113, "O214": 2.116, "O114": 2.197}, "iao_charge": 1.5, "iao_charge_in_the_clean_stack": 1.52}, {"atom": "O227", "bonds_angstrom": {"Hf177": 2.0, "Hf165": 2.048, "Hf171": 2.401}, "bond_angles_degrees": [97.4, 100.3, 160.8], "iao_charge": -0.78, "iao_charge_in_the_clean_stack": -0.78}], "new_bonds_angstrom": {"O82–Hf176": 2.69, "Hf151–O231": 2.53, "Hf153–O211": 2.78, "Hf153–O255": 2.19, "Hf158–O264": 2.19, "Hf171–O227": 2.4, "Hf172–O250": 2.28, "Hf178–O264": 2.18, "Hf179–O198": 2.46, "O194–O264": 1.3}, "broken_bonds_angstrom": {"O75–Hf165": 3.01, "Hf153–O200": 3.67, "Hf160–O227": 2.9, "Hf172–O251": 3.44, "Hf178–O194": 3.1}, "largest_move_of_a_host_atom_angstrom": {"within 5 Å": 1.05, "beyond": 0.58}, "hirshfeld_spins": {"O194": 0.54, "O264": 0.34}, "hyperfine_couplings_MHz": [{"atom": "O194", "isotope": "O-17", "isotropic": -60.0, "principal_values": [-271.7, 43.7, 48.1]}, {"atom": "O264", "isotope": "O-17", "isotropic": -39.4, "principal_values": [-170.1, 23.9, 28.0]}, {"atom": "O200", "isotope": "O-17", "isotropic": -15.2, "principal_values": [-30.3, -7.7, -7.7]}, {"atom": "O184", "isotope": "O-17", "isotropic": -8.9, "principal_values": [-21.5, -2.6, -2.5]}], "localised_orbitals": [{"eV": 2.94, "spin": "down", "filling": 0.0, "share_on_the_near_atoms": 0.96, "largest_shares": {"O194": 0.51, "O264": 0.32}}], "included_correction_for_periodic_images_eV": -0.02, "near_atoms_angstrom": {"O77": [0.03, -0.15, -0.03], "Hf168": [-1.49, 0.78, -1.06], "Hf158": [1.72, 1.17, -0.01], "Hf164": [-0.73, -1.58, 1.24], "O139": [-0.02, 2.27, -0.43], "O218": [-2.53, -0.64, 0.47], "O194": [0.78, 1.36, 2.23], "O136": [0.05, -2.23, -1.69], "O213": [2.78, -0.45, -0.35], "O184": [-1.22, -0.12, 2.57], "O233": [1.09, -2.61, 0.39], "O264": [1.85, 0.62, 2.1], "Hf182": [2.12, -1.93, -1.48], "O131": [-0.85, 0.32, -3.12], "O250": [-2.61, 2.01, 0.25], "O210": [1.78, -0.42, -2.81], "O72": [0.77, -1.84, 2.79], "Hf172": [-1.02, 3.51, 0.91], "O115": [-1.56, 2.44, 2.56], "Hf153": [-0.72, 1.14, 4.05], "O200": [0.85, 3.75, 1.98], "Hf178": [2.6, -0.69, 3.68], "O224": [0.87, -0.07, 4.63], "O70": [-2.72, 1.18, 4.44], "Hf159": [2.73, 4.55, 1.47], "O69": [0.26, 2.82, 4.73], "O211": [-1.8, -1.15, 5.19], "Hf163": [4.98, 2.01, 1.67], "Hf144": [0.23, 4.58, 3.74], "O75": [4.24, 3.68, 2.66], "O82": [3.77, -4.61, 2.04], "O255": [-0.68, 1.02, 6.24], "Hf177": [-3.66, 3.02, 4.55], "O96": [-4.49, -4.69, 1.48], "O114": [-3.44, -4.29, 3.85], "O206": [-2.01, 4.36, 4.91], "O133": [-1.34, -3.78, 5.6], "O112": [-5.39, -2.67, 3.62], "Hf171": [4.02, 3.68, 4.69], "O227": [-4.83, 4.58, 4.12], "Hf165": [-5.49, -4.67, 3.28], "O214": [-4.09, -3.33, 6.17], "O119": [4.35, -4.85, 4.96], "Hf160": [-2.93, -5.07, 5.85], "O120": [-1.87, -5.28, 7.62], "O141": [-4.51, 4.91, 6.8]}}, "change of HSE06's formation energy in a cell of twice the area, eV": 0.03, "higher_forms_without_the_electronic_search": {"HSE06": [{"eV_higher": 0.15, "net_spin_moment_mu_B": 1, "new_bonds_angstrom": {"O77–Hf175": 2.09, "O133–Hf144": 2.74, "O136–Hf164": 2.62, "Hf158–O264": 2.58, "Hf164–O264": 2.08, "Hf168–O264": 2.3, "Hf181–O237": 2.53, "O184–O264": 1.44}, "broken_bonds_angstrom": {"O77–Hf164": 4.34, "Hf168–O218": 3.25, "Hf181–O251": 2.94}}], "r²SCAN": [{"eV_higher": 0.07, "net_spin_moment_mu_B": 1, "new_bonds_angstrom": {"Hf151–O231": 2.53, "Hf153–O211": 2.79, "Hf153–O255": 2.21, "Hf158–O264": 2.17, "Hf171–O227": 2.69, "Hf172–O250": 2.29, "Hf178–O264": 2.16, "Hf179–O198": 2.48, "O194–O264": 1.34}, "broken_bonds_angstrom": {"Hf153–O200": 3.65, "Hf172–O251": 3.43, "Hf178–O194": 3.12}}, {"eV_higher": 0.51, "net_spin_moment_mu_B": 1, "new_bonds_angstrom": {"O77–Hf175": 2.07, "O136–Hf164": 2.26, "O136–Hf168": 2.28, "O139–O264": 1.48, "Hf153–O264": 2.58, "Hf158–O264": 2.18, "Hf168–O264": 2.21}, "broken_bonds_angstrom": {"O77–Hf164": 4.26, "O136–Hf161": 3.05}}, {"eV_higher": 0.76, "net_spin_moment_mu_B": 1, "new_bonds_angstrom": {"Hf158–O210": 2.44, "Hf158–O264": 2.08, "Hf178–O264": 2.12, "Hf179–O198": 2.63, "O194–O264": 1.46}, "broken_bonds_angstrom": {"Zn37–O210": 3.04, "Hf178–O194": 2.9}}]}}, {"charge": "0", "formation_energy_eV": {"HSE06": 0.6, "HISS": 0.5, "r²SCAN": 0.41}, "in_HSE06": {"net_spin_moment_mu_B": 0, "atoms": [{"atom": "O264", "bonds_angstrom": {"Hf168": 2.07, "Hf164": 2.125, "Hf158": 2.145}, "bond_angles_degrees": [109.5, 122.1, 127.5], "iao_charge": -0.79}, {"atom": "O77", "bonds_angstrom": {"O139": 1.436, "Hf168": 2.256, "Hf175": 2.429, "Hf145": 2.533}, "bond_angles_degrees": [94.9, 99.9, 101.8, 112.6, 118.8, 125.9], "iao_charge": -0.44, "iao_charge_in_the_clean_stack": -0.78}, {"atom": "Hf164", "bonds_angstrom": {"O184": 2.019, "O218": 2.077, "O264": 2.125, "O72": 2.151, "O219": 2.154, "O135": 2.29, "O233": 2.396}, "iao_charge": 1.56, "iao_charge_in_the_clean_stack": 1.55}, {"atom": "O139", "bonds_angstrom": {"O77": 1.436, "Hf158": 2.144, "Hf172": 2.157}, "bond_angles_degrees": [93.5, 127.3, 137.1], "iao_charge": -0.43, "iao_charge_in_the_clean_stack": -0.82}, {"atom": "Hf168", "bonds_angstrom": {"O250": 2.036, "O254": 2.06, "O264": 2.07, "O238": 2.073, "O131": 2.186, "O77": 2.256, "O218": 2.593}, "iao_charge": 1.53, "iao_charge_in_the_clean_stack": 1.53}], "new_bonds_angstrom": {"O77–O139": 1.44, "O77–Hf145": 2.53, "O77–Hf175": 2.43, "Hf158–O264": 2.15, "Hf164–O264": 2.12, "Hf168–O264": 2.07}, "broken_bonds_angstrom": {"O77–Hf164": 4.72, "O139–Hf168": 2.91}, "largest_move_of_a_host_atom_angstrom": {"within 5 Å": 2.76, "beyond": 0.17}, "included_correction_for_periodic_images_eV": 0.0, "near_atoms_angstrom": {"O264": [0.0, 0.0, 0.0], "Hf168": [-1.51, 0.75, -1.2], "Hf164": [-0.76, -1.59, 1.19], "Hf158": [1.89, 0.99, 0.2], "O77": [0.24, 2.13, -1.54], "O139": [0.52, 2.58, -0.21], "O136": [-0.05, -2.12, -1.63], "O184": [-1.14, -0.09, 2.49], "O194": [1.53, 0.76, 2.19], "O218": [-2.59, -0.84, 0.54], "O213": [2.82, -0.65, -0.25], "O233": [1.1, -2.82, 0.31], "Hf182": [2.07, -1.98, -1.51], "O210": [1.76, -0.36, -2.71], "O250": [-2.85, 1.71, 0.0], "O72": [0.74, -1.88, 2.71], "O131": [-0.94, 0.24, -3.24], "O254": [-2.73, -0.76, -1.9], "O219": [-1.45, -3.53, 0.57], "O238": [-2.15, 2.46, -2.18], "Hf175": [1.89, 1.52, -3.21], "Hf172": [-0.59, 4.04, 0.93], "O135": [-1.79, -2.68, 2.92], "Hf145": [-0.87, 3.9, -2.97]}}, "change of HSE06's formation energy in a cell of twice the area, eV": -0.04, "higher_forms_without_the_electronic_search": {"r²SCAN": [{"eV_higher": 0.7, "net_spin_moment_mu_B": 0, "new_bonds_angstrom": {"Zn28–O117": 2.21, "O77–Hf175": 2.06, "O133–Hf144": 2.68, "O136–Hf164": 2.51, "Hf158–O264": 2.55, "Hf164–O264": 2.08, "Hf168–O264": 2.3, "Hf181–O237": 2.49, "O184–O264": 1.48}, "broken_bonds_angstrom": {"O77–Hf164": 4.19, "O117–Hf182": 3.37, "Hf168–O218": 3.23, "Hf181–O251": 2.97}}, {"eV_higher": 0.89, "net_spin_moment_mu_B": 0, "new_bonds_angstrom": {"Zn28–O117": 2.22, "O70–O184": 1.47, "O77–Hf175": 2.06, "O133–Hf144": 2.68, "O136–Hf164": 2.38, "Hf157–O264": 2.26, "Hf164–O264": 1.99, "Hf168–O264": 2.14, "Hf181–O237": 2.42}, "broken_bonds_angstrom": {"O70–Hf157": 2.89, "O77–Hf164": 4.13, "O117–Hf182": 3.4, "Hf164–O184": 3.09, "Hf164–O233": 2.89, "Hf168–O218": 3.5, "Hf181–O251": 3.04}}, {"eV_higher": 1.13, "net_spin_moment_mu_B": 0, "new_bonds_angstrom": {"Zn26–O136": 2.28, "O77–Hf162": 2.09, "O77–O254": 1.49, "O94–Hf153": 2.65, "O133–Hf144": 2.34, "O139–Hf175": 2.2, "Hf158–O200": 2.62, "Hf158–O264": 2.14, "Hf164–O264": 2.1, "Hf168–O264": 2.08, "Hf172–O250": 2.13}, "broken_bonds_angstrom": {"Zn32–O81": 2.74, "O70–Hf153": 3.19, "O77–Hf158": 4.26, "O139–Hf172": 3.54, "Hf144–O200": 3.49, "Hf157–O250": 2.84, "Hf172–O251": 3.12, "Hf182–O192": 3.25}}, {"eV_higher": 1.29, "net_spin_moment_mu_B": 0, "new_bonds_angstrom": {"Hf153–O264": 2.19, "Hf158–O210": 2.28, "Hf158–O264": 2.23, "Hf171–O227": 2.67, "Hf178–O264": 2.23, "O194–O264": 1.5}, "broken_bonds_angstrom": {"Zn37–O210": 3.06, "O94–Hf178": 3.34, "Hf158–O194": 3.28}}, {"eV_higher": 1.4, "net_spin_moment_mu_B": 0, "new_bonds_angstrom": {"Zn28–O117": 2.23, "O77–Hf175": 2.01, "O136–Hf164": 2.36, "O136–Hf168": 2.39, "O139–O264": 1.48, "Hf153–O264": 2.55, "Hf158–O264": 2.18, "Hf168–O264": 2.2}, "broken_bonds_angstrom": {"O77–Hf164": 4.23, "O117–Hf182": 3.26, "O136–Hf161": 2.94}}, {"eV_higher": 1.49, "net_spin_moment_mu_B": 0, "new_bonds_angstrom": {"Hf153–O255": 2.33, "Hf158–O264": 2.07, "Hf171–O227": 2.72, "Hf172–O250": 2.36, "Hf178–O264": 2.07, "Hf179–O198": 2.61, "O194–O264": 1.47}, "broken_bonds_angstrom": {"Hf153–O200": 3.53, "Hf172–O251": 3.42, "Hf178–O194": 2.98}}]}}, {"charge": "−1", "formation_energy_eV": {"HSE06": 3.56, "HISS": 4.18, "r²SCAN": 2.26}, "in_HSE06": {"net_spin_moment_mu_B": 1, "atoms": [{"atom": "O264", "bonds_angstrom": {"Hf168": 2.125, "Hf158": 2.138, "Hf164": 2.197, "Hf153": 2.661}, "bond_angles_degrees": [89.1, 94.9, 101.5, 104.0, 134.5, 140.0], "iao_charge": -0.81}, {"atom": "O254", "bonds_angstrom": {"Hf154": 2.059, "Hf168": 2.202, "Hf162": 2.25}, "bond_angles_degrees": [94.0, 120.4, 131.6], "iao_charge": -0.61, "iao_charge_in_the_clean_stack": -0.76}, {"atom": "O77", "bonds_angstrom": {"Hf162": 2.069, "Hf168": 2.136, "Hf164": 2.157}, "bond_angles_degrees": [101.6, 102.5, 153.7], "iao_charge": -0.58, "iao_charge_in_the_clean_stack": -0.78}, {"atom": "Zn32", "bonds_angstrom": {"O117": 1.965, "O190": 1.985, "O241": 2.037, "O92": 2.111}, "bond_angles_degrees": [76.5, 79.5, 89.0, 102.2, 120.5, 156.0], "iao_charge": 1.51, "iao_charge_in_the_clean_stack": 1.52}, {"atom": "O81", "bonds_angstrom": {"Hf154": 1.992, "Hf174": 2.014}, "bond_angles_degrees": [140.7], "iao_charge": -0.82, "iao_charge_in_the_clean_stack": -0.9}, {"atom": "O70", "bonds_angstrom": {"Hf177": 2.017, "Hf151": 2.092, "Hf157": 2.209}, "bond_angles_degrees": [103.7, 107.0, 145.0], "iao_charge": -0.78, "iao_charge_in_the_clean_stack": -0.83}, {"atom": "Hf153", "bonds_angstrom": {"O194": 2.008, "O115": 2.016, "O69": 2.048, "O184": 2.058, "O224": 2.212, "O200": 2.47, "O264": 2.661}, "iao_charge": 1.52, "iao_charge_in_the_clean_stack": 1.52}, {"atom": "Hf158", "bonds_angstrom": {"O213": 1.935, "O139": 2.117, "O194": 2.127, "O264": 2.138, "O196": 2.154, "O195": 2.208, "O200": 2.464}, "iao_charge": 1.51, "iao_charge_in_the_clean_stack": 1.54}], "new_bonds_angstrom": {"Ga3–O67": 2.16, "Zn26–O136": 2.13, "Zn59–O122": 2.29, "O77–Hf162": 2.07, "O82–Hf152": 2.61, "O133–Hf144": 2.4, "O139–Hf175": 2.15, "Hf153–O264": 2.66, "Hf158–O200": 2.46, "Hf158–O264": 2.14, "Hf164–O264": 2.2, "Hf168–O264": 2.12, "Hf172–O250": 2.12}, "broken_bonds_angstrom": {"Zn32–O81": 2.53, "O70–Hf153": 3.18, "O77–Hf158": 3.92, "O139–Hf172": 3.54, "Hf144–O200": 3.48, "Hf172–O251": 3.21, "Hf182–O192": 3.33}, "largest_move_of_a_host_atom_angstrom": {"within 5 Å": 1.65, "beyond": 0.79}, "hirshfeld_spins": {"O254": 0.46, "O77": 0.44}, "hyperfine_couplings_MHz": [{"atom": "O77", "isotope": "O-17", "isotropic": -53.8, "principal_values": [-214.5, 26.2, 26.9]}, {"atom": "O254", "isotope": "O-17", "isotropic": -50.7, "principal_values": [-213.4, 30.0, 31.3]}, {"atom": "O81", "isotope": "O-17", "isotropic": -4.5, "principal_values": [-15.7, 1.0, 1.2]}, {"atom": "O233", "isotope": "O-17", "isotropic": -6.1, "principal_values": [-11.9, -3.2, -3.1]}], "included_correction_for_periodic_images_eV": -0.04, "near_atoms_angstrom": {"O264": [-0.11, 0.53, 0.58], "O77": [-0.91, -1.23, -0.97], "Hf168": [-1.22, 0.87, -1.2], "Hf164": [-0.84, -1.45, 1.18], "Hf158": [1.82, 1.36, 0.15], "O139": [0.57, 1.77, -1.51], "O213": [2.68, -0.33, -0.26], "O233": [1.15, -2.63, 0.18], "O218": [-2.7, -0.67, 0.76], "O194": [1.79, 0.82, 2.21], "O184": [-1.19, -0.13, 2.79], "O250": [-2.27, 2.26, 0.03], "O72": [0.7, -1.81, 2.64], "Hf182": [2.31, -1.86, -1.46], "O254": [-2.72, -0.6, -1.85], "O131": [-0.83, 0.18, -3.28], "Hf153": [0.09, 1.46, 3.06], "O210": [1.92, -0.41, -2.83], "O136": [0.58, -2.78, -2.21], "O200": [0.88, 3.2, 1.5], "Hf162": [-1.22, -1.91, -2.89], "O115": [-1.57, 2.41, 2.41], "Hf157": [-2.94, 0.76, 2.31], "O195": [3.0, 2.16, -1.53], "O196": [3.36, 2.7, 0.82], "Hf154": [-4.32, -1.06, -0.64], "O224": [0.73, -0.05, 4.55], "O117": [3.02, -2.61, -3.43], "O70": [-2.74, 1.11, 4.48], "O69": [0.06, 2.81, 4.6], "O81": [-5.42, -0.37, -2.15], "Zn32": [4.86, -2.08, -3.85], "Hf174": [-5.37, 1.03, -3.6], "O190": [4.6, -0.34, -4.76], "Hf177": [-3.75, 2.83, 4.78], "Hf151": [-2.5, 0.21, 6.35], "O241": [5.42, -4.04, -3.7], "O92": [-5.35, -2.41, -5.78]}}, "change of HSE06's formation energy in a cell of twice the area, eV": 0.3, "higher_forms_without_the_electronic_search": {"r²SCAN": [{"eV_higher": 0.08, "net_spin_moment_mu_B": 1, "new_bonds_angstrom": {"Zn26–O136": 2.03, "O77–Hf162": 2.09, "O82–Hf152": 2.69, "O94–Hf153": 2.76, "O133–Hf144": 2.34, "O139–Hf175": 2.21, "Hf153–O264": 2.63, "Hf158–O200": 2.5, "Hf158–O264": 2.2, "Hf164–O264": 2.24, "Hf168–O264": 2.22, "Hf172–O250": 2.18}, "broken_bonds_angstrom": {"Zn26–O192": 2.71, "O70–Hf153": 3.16, "O77–Hf158": 3.63, "O139–Hf172": 3.51, "Hf144–O200": 3.43, "Hf172–O251": 3.18, "Hf182–O192": 3.4}}, {"eV_higher": 1.99, "net_spin_moment_mu_B": 1, "new_bonds_angstrom": {"Hf158–O264": 2.03, "Hf164–O264": 2.23, "Hf178–O264": 2.11}, "broken_bonds_angstrom": {"Hf182–O192": 2.94}}]}}, {"charge": "−2", "formation_energy_eV": {"HSE06": 4.87, "HISS": 5.96, "r²SCAN": 2.81}, "in_HSE06": {"net_spin_moment_mu_B": 0, "atoms": [{"atom": "O264", "bonds_angstrom": {"Hf158": 2.13, "Hf168": 2.183, "Hf164": 2.265, "Hf153": 2.418}, "bond_angles_degrees": [92.5, 93.8, 98.0, 103.8, 126.2, 148.4], "iao_charge": -0.81}, {"atom": "Zn26", "bonds_angstrom": {"O78": 1.941, "O127": 2.023, "O129": 2.028, "O136": 2.035}, "bond_angles_degrees": [74.4, 93.0, 119.2, 120.3, 125.3, 128.5], "iao_charge": 1.5, "iao_charge_in_the_clean_stack": 1.5}, {"atom": "O192", "bonds_angstrom": {"Hf167": 1.975, "Hf161": 2.027}, "bond_angles_degrees": [140.2], "iao_charge": -0.81, "iao_charge_in_the_clean_stack": -0.91}, {"atom": "O70", "bonds_angstrom": {"Hf177": 2.004, "Hf151": 2.073, "Hf157": 2.269}, "bond_angles_degrees": [102.5, 107.4, 146.7], "iao_charge": -0.78, "iao_charge_in_the_clean_stack": -0.83}, {"atom": "Hf153", "bonds_angstrom": {"O194": 2.007, "O115": 2.027, "O184": 2.047, "O69": 2.087, "O224": 2.208, "O264": 2.418, "O200": 2.485}, "iao_charge": 1.51, "iao_charge_in_the_clean_stack": 1.52}, {"atom": "O77", "bonds_angstrom": {"Hf164": 2.062, "Hf162": 2.096, "Hf168": 2.097}, "bond_angles_degrees": [96.7, 101.2, 140.0], "iao_charge": -0.76, "iao_charge_in_the_clean_stack": -0.78}, {"atom": "Hf158", "bonds_angstrom": {"O213": 1.939, "O139": 2.113, "O264": 2.13, "O194": 2.14, "O196": 2.154, "O195": 2.195, "O200": 2.423}, "iao_charge": 1.5, "iao_charge_in_the_clean_stack": 1.54}, {"atom": "O139", "bonds_angstrom": {"Hf168": 2.062, "Hf158": 2.113, "Hf175": 2.136}, "bond_angles_degrees": [101.6, 108.7, 129.3], "iao_charge": -0.78, "iao_charge_in_the_clean_stack": -0.82}], "new_bonds_angstrom": {"Ga3–O67": 2.16, "Zn26–O136": 2.03, "Zn59–O122": 2.27, "O77–Hf162": 2.1, "O82–Hf152": 2.57, "O133–Hf144": 2.43, "O139–Hf175": 2.14, "Hf146–O184": 2.78, "Hf153–O264": 2.42, "Hf158–O200": 2.42, "Hf158–O264": 2.13, "Hf164–O264": 2.26, "Hf168–O264": 2.18, "Hf172–O250": 2.12}, "broken_bonds_angstrom": {"Zn26–O192": 2.53, "O70–Hf153": 3.18, "O77–Hf158": 3.58, "O139–Hf172": 3.51, "Hf144–O200": 3.42, "Hf172–O251": 3.23, "Hf182–O192": 3.39}, "largest_move_of_a_host_atom_angstrom": {"within 5 Å": 1.41, "beyond": 0.92}, "included_correction_for_periodic_images_eV": -0.01, "near_atoms_angstrom": {"O264": [-0.16, 0.72, 0.71], "O77": [-0.51, -1.12, -0.94], "Hf168": [-1.3, 0.81, -1.15], "Hf164": [-0.76, -1.43, 1.08], "Hf158": [1.78, 1.41, 0.15], "O139": [0.51, 1.75, -1.5], "O213": [2.61, -0.3, -0.26], "O218": [-2.61, -0.63, 0.65], "O194": [1.83, 0.83, 2.21], "O233": [1.23, -2.73, 0.17], "O184": [-1.19, -0.18, 2.78], "O250": [-2.36, 2.23, 0.1], "O72": [0.73, -1.81, 2.6], "Hf182": [2.26, -1.84, -1.46], "Hf153": [0.08, 1.4, 3.01], "O131": [-0.84, 0.22, -3.28], "O210": [1.89, -0.41, -2.84], "Hf162": [-1.2, -1.86, -2.78], "O200": [0.89, 3.21, 1.51], "O136": [0.61, -2.9, -2.25], "Hf157": [-2.91, 0.75, 2.23], "O115": [-1.59, 2.42, 2.47], "Hf175": [1.86, 1.53, -3.14], "O195": [2.94, 2.22, -1.53], "O196": [3.36, 2.71, 0.82], "Hf161": [0.13, -4.36, -0.82], "O224": [0.76, -0.06, 4.52], "O127": [0.0, -2.17, -4.51], "O70": [-2.73, 1.07, 4.47], "O69": [0.11, 2.77, 4.59], "Zn26": [0.56, -4.03, -3.94], "O192": [1.64, -5.14, -1.94], "Hf167": [3.3, -4.58, -2.84], "Hf177": [-3.7, 2.8, 4.74], "Hf151": [-2.48, 0.19, 6.33], "O78": [-0.59, 5.47, -4.36], "O129": [2.23, -5.0, -4.58]}}}], "to_add_to_HSE06's_formation_energies_eV": {"with O from amorphous HfO₂ that is in equilibrium with the element Hf": 5.2}, "agreement_of_the_functionals": {"formation_energies_of_one_sign": "4 of 5"}, "run_times": ["r²SCAN relaxation in our DFT code, 34 runs (263 to 264 atoms): 108 to 2,355 s each on 16 vCPUs (AMD EPYC, AMD EPYC 9755, Intel Xeon, Intel Xeon 6975P-C).", "search of the defect's forms with the learned potential PET-MAD, 2 runs (264 atoms): 396 to 659 s each on 16 vCPUs (AMD EPYC).", "r²SCAN single point with a search for lower states in our DFT code, 6 runs (263 to 264 atoms): 173 to 313 s each on 32 vCPUs (AMD EPYC, Intel Xeon).", "r²SCAN rough single points on the proposed forms in our DFT code, 8 runs (264 atoms): 202 to 320 s each on 16 vCPUs (AMD EPYC, Intel Xeon, Intel Xeon 6975P-C).", "relaxations with a learned potential, and not DFT, 10 runs (264 atoms): 9 to 26 s each on one shared H100.", "HSE06 relaxation in our DFT code, 2 runs (263 to 526 atoms): 42 to 44 s each on one H200.", "HSE06 single point with a search for lower states in our DFT code, 6 runs (263 to 264 atoms): 1,211 to 2,418 s each on 32 vCPUs (AMD EPYC, Intel Xeon).", "HSE06 relaxation in our DFT code, 8 runs (264 atoms): 424 to 2,231 s each on 32 vCPUs (AMD EPYC, Intel Xeon).", "HISS single point with a search for lower states in our DFT code, 5 runs (264 atoms): 76 to 89 s each on one H100.", "HISS single point with a search for lower states in our DFT code (263 atoms): 1,617 s on 32 vCPUs (AMD EPYC).", "TASK single point with a search for lower states in our DFT code, 6 runs (263 to 264 atoms): 174 to 255 s each on 32 vCPUs (AMD EPYC).", "HSE06 single point with a search for lower states in our DFT code, 2 runs (264 atoms): 147 to 185 s each on one H100.", "HSE06 relaxation in our DFT code, 5 runs (527 atoms): 85 to 198 s each on one H100."]}